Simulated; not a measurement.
{"formula": "ZnBeTe2", "space_group": "Pmn2_1", "property": "effective masses", "method": {"name": "r²SCAN+rVV10 without spin–orbit coupling or phonons, as the bare bands' conductivity masses, averaged over each edge's carriers at 300 K", "program": "The DFT code and BoltzTraP2 26.3.1", "known_error": "In our tests against HSE06 with spin–orbit coupling, r²SCAN's mean masses were 8% off for the electrons of 12 semiconductors and 13% off for the holes of nine, which were mostly too light."}, "notes": ["A carrier's mass is the harmonic mean over directions.", "The distance to the next band is the least at one k-point, among the states within 0.1 eV of the edge.", "Spin–orbit coupling on its heavy atoms can change the masses markedly.", "The remaining notes are on the crystal's structure and ground state.", "The gap in r²SCAN+rVV10 is typically 20 to 30% too narrow, by our tests.", "With spin–orbit coupling a gap in r²SCAN+rVV10 is usually too narrow, so it needn't be nearer the real one than the gap without."], "values": {"electron_mass_mₑ": 0.39, "electron_masses_by_direction_mₑ": {"along b": 0.2, "along a": 0.42, "along c": 2.5}, "electron_density_of_states_mass_mₑ": 0.68, "effective_density_of_conduction_states_at_300_K_per_cm3": 1.4e+19, "conduction_bottom_at": "Γ", "distance_to_the_next_conduction_band_eV": 0.36, "hole_mass_mₑ": 0.42, "hole_masses_by_direction_mₑ": {"along a": 0.19, "along c": 0.57, "along b": 6.1}, "hole_density_of_states_mass_mₑ": 0.85, "effective_density_of_valence_states_at_300_K_per_cm3": 2e+19, "valence_top_at": "Γ", "distance_to_the_next_valence_band_eV": 0.03}, "structure": {"cell": {"a": 4.134, "b": 8.298, "c": 5.859}, "sites": [["Zn", "2a", 0, 0.1342, 0], ["Be", "2a", 0, 0.6169, 0.0012], ["Te", "2a", 0, 0.3887, 0.2671], ["Te", "2a", 0, 0.8626, 0.2289]], "relaxed_in": "r²SCAN+rVV10", "starting_structure": "a calculated one from the Alexandria database"}, "ground_state": {"method": "r²SCAN+rVV10", "program": "dft", "energy_above_hull_meV_per_atom": 13, "magnetic_order": "none"}, "run_times": {"this_property": ["r²SCAN+rVV10 single point with band energies (8 atoms, 48 k-points, bands at 60 k-points): 27 s on 4 vCPUs (Intel Xeon).", "r²SCAN+rVV10 single point with band energies, 5 runs (8 atoms, 48 k-points): from 14 s (bands at 280 k-points) to 17 s (bands at 320 k-points) on 16 vCPUs (AMD EPYC), summing to 75 s.", "BoltzTraP2, band interpolation and Boltzmann transport (8 atoms, 7 bands, 812 irreducible k-points): 22 s on 4 vCPUs (Intel Xeon).", "Together these used 23 vCPU-minutes."]}}